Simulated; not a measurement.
{"formula": "LiNbSe3", "space_group": "Cc", "property": "refractive index and optical absorption", "method": {"name": "r²SCAN by independent particles, moved to HSE06's gap, without excitons, local fields, phonons or spin–orbit coupling", "program": "dft", "known_error": "In our tests on 54 crystals with direct gaps over 1.2 eV, it missed the refractive index measured below the gap by 3% on average, while Abbe numbers were about a quarter too high, and absorption near the edge was often only half the measured."}, "notes": ["The onsets share the error of HSE06's gap. In our tests on 150 semiconductors to which it gave 1 to 4 eV, HSE06 missed the measured gap by 0.3 eV on average, and was up to about 1 eV too narrow in ionic ones.", "Coordinates of k are in the reciprocal axes of the conventional cell."], "caution": "The crystal's structure or ground state is in some doubt; see the notes after the results.", "structure": {"cell": {"a": 7.04, "b": 11.381, "c": 6.418, "beta": 110.06}, "sites": [["Li", "4a", 0, 0.1512, 0], ["Nb", "4a", -0.0196, 0.4977, 0.7028], ["Se", "4a", 0.2846, 0.4841, 0.0843], ["Se", "4a", 0.3117, 0.1497, 0.4088], ["Se", "4a", 0.3438, 0.1578, -0.0803]], "relaxed_in": "r²SCAN", "starting_structure": "a calculated one from the Alexandria database"}, "values": {"refractive_index_at_long_wavelengths": 3.11, "electronic_permittivity": 10.1, "refractive_index_at_589_nm": 3.25, "refractive_index_at_589_nm_by_polarisation": {"along c": 3.48, "perpendicular to the bc plane": 3.06, "along b": 3.22}, "birefringence_at_long_wavelengths": 1.416, "birefringence_at_589_nm": 0.417, "abbe_number": null, "onset_of_direct_absorption_at_1_per_μm_eV": 1.28, "onset_above_band_gap_eV": 0.11, "onset_of_direct_absorption_at_10_per_μm_eV": 1.74, "direct_absorption_at_589_nm_per_μm": 23, "efficiency_of_an_ideal_solar_cell_0.5_μm_thick_by_direct_absorption_percent": 28.7}, "ground_state": {"method": "r²SCAN", "program": "dft", "energy_above_hull_meV_per_atom": 47, "magnetic_order": "none"}, "notes_on_the_results": {"notes": ["Every transition is moved up by 0.38 eV, which makes the least direct gap 1.21 eV, as in HSE06. The band gap in HSE06 is 1.17 eV, and without phonons nothing is absorbed between the two.", "The transition across r²SCAN's least direct gap, at the zone-boundary point k = (0, 1, 0), is weak: its Kane energy 2|p|²/m is 0.27 eV, as a mean over polarisations. The first transition at that point whose mean Kane energy is 1 eV or more lies 1.73 eV higher.", "Some polarisation reaches 1 per μm at 1.22 eV, and at 1.66 eV all of them do, a spread of 0.44 eV. The first polarisation lies at 3° from c and the last nearly perpendicular to the bc plane, 84° apart.", "Up to 8 eV, the mean ε₂, smoothed by 0.1 eV, has 5 peaks, of which the lowest in energy and the most prominent are 12 at 1.9 eV, 11 at 2.6 eV, 10 at 3.6 eV and 10 at 5.0 eV.", "Light of 589 nm lies above the direct gap, so the index there is the real part of a complex one, which we haven't tested and which can change fast with the wavelength. The mean index doesn't rise from 656 nm to 486, where it is 3.61 and 3.34, so it has no Abbe number.", "The mean indices, the absorption, its onsets and the efficiency are from n and k averaged over the three principal polarisations, whose permittivities are the eigenvalues of the complex tensor. The electronic permittivity is the mean of those eigenvalues in the static limit, and so needn't be the mean index squared. At 589 nm the three polarisations have indices of 3.06, 3.22 and 3.48, and coefficients 4πk/λ of 2.8, 2.6 and 64 per μm. The onsets that are given for single polarisations are for linear ones, which needn't be these. Where the polarisations differ much, a real film or powder can be far from their mean, depending on its grains' size and orientation.", "Sunlight (AM1.5G) offers 41.5 mA/cm² above the band gap of 1.17 eV, of which a film 500 nm thick on a mirror, with no reflection at its front, absorbs 35.7. With only the radiative loss of a perfect absorber with that gap, a film's efficiency would be 28.7%.", "The remaining notes are on the crystal's structure and ground state.", "The crystal's relaxation moved far from the starting structure.", "At its size, the gap in r²SCAN is typically 20 to 40% too narrow, by our tests, and can be under half the real one."]}, "run_times": {"this_property": ["HSE06 single point with band energies (10 atoms, 80 k-points, bands at 2 k-points): 85 s on 16 vCPUs (Intel Xeon).", "HSE06 single point (10 atoms, 80 k-points): 32 s on 16 vCPUs (Intel Xeon).", "r²SCAN single point with independent-particle optics (10 atoms, 135 k-points, 119 bands, k·p interpolation between the k-points): 3.9 min on 4 vCPUs (Intel Xeon).", "r²SCAN single point with independent-particle optics (10 atoms, 135 k-points, 1 k-point for the optics, 26 empty bands): 1.8 min on 4 vCPUs (Intel Xeon).", "Together these used 54 vCPU-minutes."]}}